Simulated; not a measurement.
{"formula": "LaPd4Sb2", "space_group": "P4_2/mnm", "property": "Bader charges", "method": {"name": "r²SCAN, with Bader's analysis of the density", "program": "our DFT code", "known_error": "In our tests on over 100 crystals, our DFT code's and VASP's mean charges of an element differed by 0.01 e in the median, and by about 0.3 e at most, in perchlorates, where our DFT code's match a calculation with all the electrons."}, "notes": ["A Bader charge is not an oxidation state: in a salt it's usually smaller, and in an alloy it also counts how the atoms share the space.", "Our own script averages the atoms' charges, and gives any maximum of the density on a bond between two like atoms of a non-metal or metalloid to those atoms.", "Electrons between the atoms, as in an electride, count as an atom's unless the density has a maximum there.", "The values leave out spin–orbit coupling."], "structure": {"cell": {"a": 8.042, "c": 4.325}, "sites": [["La", "2a", 0, 0, 0], ["Pd", "8i", 0.1476, 0.5948, 0], ["Sb", "4f", 0.2817, 0.2817, 0]], "relaxed_in": "r²SCAN", "starting_structure": "a calculated one from the Alexandria database"}, "values": {"mean_charges_e": {"La": 1.56, "Pd": -0.35, "Sb": -0.08}, "mean_basin_volumes_Å3": {"La": 21.9, "Pd": 18.3, "Sb": 22.3}}, "ground_state": {"method": "r²SCAN", "program": "our DFT code", "energy_above_hull_meV_per_atom": 24, "magnetic_order": "none"}, "run_times": {"this_property": ["Our DFT code, r²SCAN single point with Bader charges (14 atoms, 288 k-points): 52 s on 4 vCPUs (AMD EPYC)."]}}